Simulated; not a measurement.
{"formula": "Y2CuSb4", "space_group": "P-4m2", "property": "relaxed structure and formation energy", "method": {"name": "r²SCAN+rVV10", "program": "dft", "known_error": "On compounds with a large volume per atom in our tests, it missed measured formation enthalpies by 0.06 eV per atom and volumes by 1.7% on average. Its competing phases and elements may have used any of our builds. Put on one zero, their energies agreed within 0.13 meV per atom in nine of ten, but about one magnetic run in fifty ended in another state."}, "notes": ["A learned potential took the relaxation's first steps, and DFT finished it. No distortion of lower symmetry was looked for, except any that an order of spins or orbitals brings, so the crystal may be unstable against one.", "The values with spin–orbit coupling rest on a further run, with no atom moved. All the others leave it out.", "The hull is built from a list of measured and predicted phases of these elements, in the same method. Most of those were relaxed by a learned potential and then loosely by DFT, which in a few left the potential's cell as it was.", "In our tests the cohesive energies of 22 transition metals missed by 0.4 eV per atom on average, and a compound carries its elements' errors in proportion.", "The states at the Fermi level are averaged over about 0.1 eV.", "A label such as Sb1 counts that element's sites, in the structure's order.", "The formation energy is relative to hcp Y (ferromagnetic in r²SCAN+rVV10, unlike the real metal; the moments lower that metal by about 40 meV per Y atom), fcc Cu and rhombohedral Sb.", "Our list of phases has no other structure of this formula, so none was compared."], "values": {"formation_energy_eV_per_atom": -0.804, "energy_above_hull_meV_per_atom": 7, "cohesive_energy_eV_per_atom": 4.23, "band_gap_eV": 0.0, "states_at_fermi_level_per_eV_per_atom": 0.31, "unenhanced_sommerfeld_coefficient_mJ_per_K2_per_mol_of_atoms": 0.73, "density_g_per_cm3": 6.92, "volume_Å3_per_atom": 24.98, "magnetic_order": "none", "formation_energy_with_spin_orbit_eV_per_atom": -0.806, "band_gap_with_spin_orbit_eV": 0.0, "states_at_fermi_level_with_spin_orbit_per_eV_per_atom": 0.32, "dimensions_of_bonding": 3, "is_polar": false, "nearest_neighbours_Å": {"Cu–Sb": 2.53, "Sb–Sb": 3.04, "Y–Cu": 3.1}, "neighbours": {"Y": "2 Cu at 3.10 Å and 9 Sb (4 at 3.18, 4 at 3.29 and 1 at 3.56 Å)", "Cu": "4 Sb at 2.53 Å and 4 Y at 3.10 Å", "Sb1": "4 Sb at 3.04 Å and 4 Y at 3.29 Å", "Sb2": "4 Sb at 3.04 Å and 4 Y at 3.29 Å", "Sb3": "2 Cu at 2.53 Å (117° apart) and 5 Y (4 at 3.18 and 1 at 3.56 Å)"}, "lowest_mixture_of_other_formulas": [{"formula": "YCuSb2", "space_group": "P4/nmm", "share_of_atoms": 0.571, "formation_energy_eV_per_atom": -0.717, "structure_is_from": "the Materials Project"}, {"formula": "YSb", "space_group": "Fm-3m", "share_of_atoms": 0.286, "formation_energy_eV_per_atom": -1.405, "structure_is_from": "the Materials Project"}, {"formula": "Sb", "share_of_atoms": 0.143}], "energy_above_that_mixture_meV_per_atom": 7}, "structure": {"cell": {"a": 4.305, "c": 9.433}, "sites": [["Y", "2g", 0, 0.5, 0.2367], ["Cu", "1a", 0, 0, 0], ["Sb", "1c", 0.5, 0.5, 0.5], ["Sb", "1d", 0, 0, 0.5], ["Sb", "2g", 0, 0.5, 0.8591]], "relaxed_in": "r²SCAN+rVV10", "before_relaxation": {"source": "a calculated one from the Alexandria database", "space_group": "P-4m2", "cell": {"a": 4.363, "c": 9.389}, "sites": [["Y", "2g", 0, 0.5, 0.2381], ["Cu", "1a", 0, 0, 0], ["Sb", "1c", 0.5, 0.5, 0.5], ["Sb", "1d", 0, 0, 0.5], ["Sb", "2g", 0, 0.5, 0.8557]]}}, "notes_on_the_results": {"notes": ["The relaxed crystal is itself among the listed phases, one from Alexandria.", "No lower state came from starting with parallel spins."]}, "run_times": {"relaxation_and_ground_state": ["The learned potential PET-MAD, first guess at the structure, which DFT may not use (7 atoms): 11 s on 4 vCPUs (Intel Xeon).", "r²SCAN+rVV10 single point, 5 runs (7 atoms): from 7 s (192 k-points, light settings) to 18 s (192 k-points, spin-polarised, light settings) on 4 vCPUs, summing to 63 s.", "r²SCAN+rVV10 relaxation, 2 runs (7 atoms, 5 steps): 16 s (216 k-points) and 36 s (512 k-points) on 4 vCPUs (Intel Xeon 6975P-C).", "r²SCAN+rVV10 single point with band energies (7 atoms, 294 k-points, bands at 144 k-points): 33 s on 4 vCPUs (Intel Xeon Platinum 8259CL).", "r²SCAN+rVV10 single point with density of states (7 atoms, 147 k-points, 1,176-point k-mesh for the density of states): 12 s on 4 vCPUs (Intel Xeon 6975P-C).", "r²SCAN+rVV10+SOC single point with density of states (7 atoms, 147 k-points, 1,176-point k-mesh for the density of states): 55 s on 16 vCPUs (Intel Xeon).", "Together these used 26 vCPU-minutes."]}}